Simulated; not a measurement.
{"formula": "FeGa2SnO6", "space_group": "P1", "property": "effective masses", "method": {"name": "r²SCAN+U without spin–orbit coupling or phonons, as the bare bands' conductivity masses, averaged over each edge's carriers at 300 K", "program": "The DFT code and BoltzTraP2 26.3.1"}, "notes": ["A carrier's mass is the harmonic mean over directions.", "The distance to the next band is the least at one k-point, among the states within 0.1 eV of the edge.", "A density-of-states mass is that of one band with both spins which would hold as many carriers.", "The moments are held in their order, which a real crystal may have lost at 300 K. Another order, even of nearly the same energy, can halve or double a heavy mass.", "Values are capped at 50 mₑ. A heavier mass is only rough, and the interpolation's noise can make it far too light.", "These masses can depend strongly on the U, and with the same U two codes differed by a quarter in one of our tests. Real carriers in such a crystal may hop as small polarons, which are left out.", "Coordinates of k are in the reciprocal axes of the conventional cell.", "The remaining notes are on the crystal's structure and ground state.", "In our tests on oxides, the gap in r²SCAN with a U missed measured ones by 0.5 eV on average, and was about as often too wide as too narrow.", "r²SCAN+U can choose the wrong magnetic order, or give one to a crystal that really has none."], "caution": "Some of these results are doubtful; see the notes after them.", "values": {"electron_mass_mₑ": 0.26, "electron_masses_by_direction_mₑ": {"at 6° from the normal to the ab plane": 0.26, "across that direction": 0.25}, "electron_density_of_states_mass_mₑ": 0.16, "effective_density_of_conduction_states_at_300_K_per_cm3": 1.6e+18, "conduction_bottom_at": "Γ", "distance_to_the_next_conduction_band_of_its_spin_eV": 3.64, "distance_to_the_conduction_bottom_of_the_other_spin_eV": 0.13, "hole_mass_mₑ": 27, "hole_masses_by_direction_mₑ": {"at 23° from b": 15, "at 9° from a": 30, "at 7° from the normal to the ab plane": "over 50"}, "hole_density_of_states_mass_mₑ": 18, "effective_density_of_valence_states_at_300_K_per_cm3": 1.9e+21, "valence_top_at": "near k = (0.03, −0.19, 0.56)", "distance_to_the_next_valence_band_of_its_spin_eV": 2.31, "distance_to_the_valence_top_of_the_other_spin_eV": 1.1}, "structure": {"cell": {"a": 5.134, "b": 5.171, "c": 5.454, "alpha": 117.47, "beta": 90.78, "gamma": 119.6}, "sites": [["Fe", "1a", 0, 0, 0], ["Ga", "1a", 0.2194, 0.4337, 0.6461], ["Ga", "1a", 0.7201, 0.4366, 0.1453], ["Sn", "1a", 0.5096, 0.0122, 0.5159], ["O", "1a", 0.1001, 0.5277, 0.3406], ["O", "1a", 0.3372, 0.2508, 0.8301], ["O", "1a", 0.4271, 0.24, 0.3302], ["O", "1a", 0.5888, 0.9072, 0.8305], ["O", "1a", 0.8188, 0.9097, 0.3389], ["O", "1a", 0.9246, 0.4998, 0.8301]], "relaxed_in": "r²SCAN+U (U = 2.5 eV on Fe)", "starting_structure": "a calculated one from the Alexandria database"}, "ground_state": {"method": "r²SCAN+U", "program": "dft", "energy_above_hull_meV_per_atom": 63, "magnetic_order": "ferromagnetic", "kind_of_order_is_decided_in_this_method": false}, "notes_on_the_results": {"notes": ["Holes, whose edge lies at a point near k = (0.03, −0.19, 0.56): 15.2 mₑ at 23° from b, 30.2 at 9° from a and 79 at 7° from the normal to the ab plane, with a harmonic mean of 26.9. Their density-of-states mass, that of one band with both spins which would hold as many carriers as all their valleys do, is 17.6 mₑ. At the edge's own wavevector, the next band of its spin lies 2.63 eV lower. Among the states within 0.1 eV of the edge, that vertical distance falls to about 2.31 eV. The other spin's edge lies about 1.10 eV lower.", "The gap of these bands, 0.67 eV, is well under HSE06's, 1.15, but HSE06 can overstate the gaps of such compounds, so either may be the nearer.", "The remaining notes are on the crystal's structure and ground state.", "The magnetic order is undecided, since the lowest states are too close to rank with confidence.", "The gap depends on the order: in r²SCAN+U and on the same k-points, another state, with opposed spins and no net moment, has a gap that is 0.07 eV wider."], "on_the_method": {"known_error": "We have no test on magnets or on bands as narrow as its holes', whose masses depend strongly on the functional and the U, and whose real carriers often hop as small polarons."}}, "run_times": {"this_property": ["r²SCAN+U single point with band energies, 6 runs (10 atoms, 384 k-points, spin-polarised): from 26 s (bands at 1 k-point) to 38 s (bands at 320 k-points) on 16 vCPUs (AMD EPYC), summing to 3.2 min.", "BoltzTraP2, band interpolation and Boltzmann transport (10 atoms, 3 bands, 616 irreducible k-points): 22 s on 4 vCPUs (AMD EPYC).", "Together these used 52 vCPU-minutes."]}}